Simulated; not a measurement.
{"formula": "Gd(NO3)3·6H2O", "space_group": "P-1", "property": "effective masses", "method": {"name": "r²SCAN+rVV10 without spin–orbit coupling or phonons, as the bare bands' conductivity masses, averaged over each edge's carriers at 300 K", "program": "The DFT code and BoltzTraP2 26.3.1"}, "notes": ["A carrier's mass is the harmonic mean over directions.", "The distance to the next band is the least at one k-point, among the states within 0.1 eV of the edge.", "A density-of-states mass is that of one band with both spins which would hold as many carriers.", "Spin–orbit coupling on its heavy atoms can change the masses markedly.", "The moments are held in their order, which a real crystal may have lost at 300 K. Another order, even of nearly the same energy, can halve or double a heavy mass.", "Values are capped at 50 mₑ. A heavier mass is only rough, and the interpolation's noise can make it far too light.", "Coordinates of k are in the reciprocal axes of the conventional cell.", "The remaining notes are on the crystal's structure and ground state.", "In a crystal of molecules, the gap in r²SCAN+rVV10 was typically 35 to 45% narrower than by G₀W₀ in our tests.", "r²SCAN+rVV10 can choose the wrong magnetic order, or give one to a crystal that really has none."], "caution": "Some of these results are doubtful; see the notes after them.", "values": {"electron_mass_mₑ": 20, "electron_masses_by_direction_mₑ": {"at 2° from a": 8.1, "at 21° from [1−10]": 45, "at 4° from the normal to the ab plane": "over 50"}, "electron_density_of_states_mass_mₑ": 8.5, "effective_density_of_conduction_states_at_300_K_per_cm3": 6.2e+20, "conduction_bottom_at": "zone-boundary point k = (0, 0.5, 0)", "distance_to_the_next_conduction_band_of_its_spin_eV": 0.08, "distance_to_the_conduction_bottom_of_the_other_spin_eV": 0.01, "hole_mass_mₑ": 39, "hole_masses_by_direction_mₑ": {"at 3° from [1−10]": 15, "at 17° from [01−1]": "over 50", "at 27° from [111]": "over 50"}, "hole_density_of_states_mass_mₑ": 12, "effective_density_of_valence_states_at_300_K_per_cm3": 1e+21, "valence_top_at": "zone-boundary point k = (0, 0.5, 0)", "distance_to_the_next_valence_band_of_its_spin_eV": 0.0, "distance_to_the_valence_top_of_the_other_spin_eV": 0.08}, "structure": {"cell": {"a": 6.544, "b": 8.873, "c": 11.466, "alpha": 70.6, "beta": 89.46, "gamma": 69.67}, "sites": [["N", "2i", 0.078, 0.16, 0.0054], ["N", "2i", 0.0802, 0.1782, 0.6794], ["N", "2i", 0.1842, 0.2642, 0.3157], ["H", "2i", 0.1851, 0.5363, 0.9949], ["H", "2i", 0.2218, 0.5219, 0.4916], ["H", "2i", 0.2256, 0.8359, 0.4383], ["H", "2i", 0.2745, 0.8294, 0.8896], ["H", "2i", 0.3089, 0.7245, 0.1601], ["H", "2i", 0.3742, 0.6823, 0.6352], ["H", "2i", 0.3901, 0.6726, 0.7765], ["H", "2i", 0.3783, 0.8845, 0.1139], ["H", "2i", 0.3871, 0.3633, 0.0254], ["H", "2i", 0.4275, 0.3505, 0.552], ["H", "2i", 0.3969, 0.903, 0.4712], ["H", "2i", 0.451, 0.8766, 0.8102], ["Gd", "2i", 0.1972, 0.4156, 0.7711], ["O", "2i", -0.0006, 0.0791, 0.0913], ["O", "2i", 0.0442, 0.0783, 0.6378], ["O", "2i", 0.047, 0.7003, 0.0778], ["O", "2i", 0.0611, 0.6732, 0.3374], ["O", "2i", 0.0812, 0.328, 0.392], ["O", "2i", 0.1116, 0.3448, 0.2012], ["O", "2i", 0.2607, 0.1385, 0.7421], ["O", "2i", 0.2779, 0.1091, 0.9965], ["O", "2i", 0.2747, 0.4561, 0.9578], ["O", "2i", 0.3076, 0.4411, 0.5703], ["O", "2i", 0.3481, 0.1319, 0.3491], ["O", "2i", 0.3799, 0.6087, 0.7222], ["O", "2i", 0.3702, 0.798, 0.4848], ["O", "2i", 0.42, 0.7798, 0.8658], ["O", "2i", 0.4268, 0.7641, 0.1677]], "relaxed_in": "r²SCAN+rVV10", "starting_structure": "a measured one from the Crystallography Open Database"}, "ground_state": {"method": "r²SCAN+rVV10", "program": "dft", "energy_above_hull_meV_per_atom": 0, "magnetic_order": "ferromagnetic", "kind_of_order_is_decided_in_this_method": false}, "notes_on_the_results": {"notes": ["Electrons, whose edge lies at the zone-boundary point k = (0, 0.5, 0): 8.05 mₑ at 2° from a, 44.6 at 21° from [1−10] and 160 at 4° from the normal to the ab plane, with a harmonic mean of 19.6. Their density-of-states mass, that of one band with both spins which would hold as many carriers as all their valleys do, is 8.52 mₑ. At the edge's own wavevector, the next band of its spin lies 0.24 eV higher. Among the states within 0.1 eV of the edge, that vertical distance falls to about 0.08 eV. The other spin's edge lies about 0.01 eV higher.", "Holes, whose edge lies at the zone-boundary point k = (0, 0.5, 0): 15.4 mₑ at 3° from [1−10], 160 at 17° from [01−1] and 210 at 27° from [111], with a harmonic mean of 39.4. Their density-of-states mass, that of one band with both spins which would hold as many carriers as all their valleys do, is 12.0 mₑ. At the edge's own wavevector, the next band of its spin lies 0.02 eV lower. Among the states within 0.1 eV of the edge, that vertical distance falls to zero. The other spin's edge lies about 0.08 eV lower.", "The remaining notes are on the crystal's structure and ground state.", "Its volume ends 5% smaller than in the measured structure from which it began. The calculation leaves out thermal and zero-point expansion.", "The magnetic order is undecided, since the lowest states are too close to rank with confidence."], "on_the_method": {"known_error": "We have no test on magnets or on crystals of molecules or on bands as narrow as its electrons' and holes', whose masses depend strongly on the functional, and whose real carriers often hop as small polarons."}}, "run_times": {"this_property": ["r²SCAN+rVV10 single point with band energies, 7 runs (62 atoms, 72 k-points, spin-polarised): from 58 s (bands at 61 k-points) to 3.8 min (bands at 160 k-points) on 16 vCPUs, summing to 16 min.", "BoltzTraP2, band interpolation and Boltzmann transport (62 atoms, 20 bands, 94 irreducible k-points): 4 s on 4 vCPUs (AMD EPYC).", "Together these used 4.2 vCPU-hours."]}}